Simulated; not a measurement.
{"material": "amorphous SiO₂/largely crystalline HfO₂ with an oxide layer of 50% Lu and 50% Mg", "family": "dipole layers between amorphous silica and largely crystalline hafnia", "design": {"dopant": "Mg", "codopant": "Lu", "share": 50}, "added_cations_1e14_per_cm2": {"Lu": 3.63, "Mg": 3.63}, "method": "Learned potentials made this structure. NEP89 quenched the two films, and PET-MAD relaxed them, and then, with every mass set to 25 u, melted the middle of the stack at 5000 K, held it at 3200 K for 4.5 ps, cooled it to 1400 K in 9 ps and then to 100 K, and relaxed it. r²SCAN at 500 eV (PAW, Γ point, dipole correction) then relaxed it for up to 12 steps, towards 0.12 eV/Å. Atoms tagged 0 stayed where the potentials put them, and those tagged 2 moved as one body. The undoped stacks' and crystalline oxides' values were calculated beforehand in the DFT code, with the same PAW files. A threshold shift is the vacuum step of a blank, which is the same stack with a layer of HfO₂, less this stack's.", "check_against_measurements": "This method missed its check: for six elements, differences between mean shifts were 0.32 V off, where 0.25 was allowed and predicting no change gives 0.44. That supports a large change's direction, and not its size. The other quantities are unchecked. No measured shift was compared for Lu.", "limits": "There is no silicon channel, gate metal or fixed charge, and the layer was put at the interface by hand. The potentials have no explicit long-range electrostatics. PET-MAD's energies favour large dipoles more than r²SCAN's do, so it probably exaggerates differences between layers. The slab's free faces can set its gap. The melt's height is fixed by an assumed volume for each oxide, which the added thickness mostly repeats.", "note": "This is one small glass. Its step scatters from glass to glass by 0.6 to 1.2 V, depending on the layer, so only the mean of many is a prediction. A state's shares are as the DFT code divides it among the atoms, and another division would give other shares.", "zero_of_the_shifts": "The blank only adds HfO₂ to HfO₂, which should shift nothing, yet its vacuum step lies 0.26 ± 0.05 V from that of the stack with no layer, for an unknown cause. So the zero of these shifts is unsure by about that much, and those from the blank were mostly more negative than the measured ones.", "threshold_shift_of_all_cells_V": {"mean": -0.289, "standard_error": 0.077, "cells": 128, "mean_from_the_stack_with_no_layer": -0.025}, "r2SCAN": {"vacuum_step_hafnia_less_silica_eV": -1.292, "slab_gap_eV": 4.199, "highest_filled_state_shares": {"O": 0.88, "Si": 0.01, "Hf": 0.01, "Lu": 0.1, "Mg": 0.01}, "lowest_empty_state_shares": {"O": 0.42, "Si": 0.0, "Hf": 0.57, "Lu": 0.01, "Mg": 0.0}, "threshold_shift_V": -1.094, "largest_force_left_eV_per_angstrom": 0.155, "dopants": {"Lu": {"effective_coordination_number": 4.6, "oxygen_bond_angstrom": 2.173, "share_of_its_oxygens_on_Si": 0.53, "share_of_its_oxygens_on_Hf": 0.4}, "Mg": {"effective_coordination_number": 3.92, "oxygen_bond_angstrom": 1.997, "share_of_its_oxygens_on_Si": 0.53, "share_of_its_oxygens_on_Hf": 0.4}}, "Si_O_Si_bridges": 40, "oxygens_on_one_Si": 16, "O_O_bonds": 0}, "structure_from_the_learned_potentials": {"cell_angstrom": [10.5, 10.5, 29.0], "elements": "O Si Si Si O O O Si O O O Si Si O Si O Si Si Si O Si O O Si O O O Si Si O O O O O Si O O Si O O Si O O O O Si O O Si O O O O Si O Si O O O Si Si O O Si O O O O O O O O Hf O O Hf O O O O Hf O O Hf Hf O Hf O O O Hf O Hf O O O O O Hf O Hf O O O Hf O O Hf O O Hf Hf O O Hf O O O O Hf Hf O O O O Hf O Hf O O Hf O O O Hf O O O Hf O Hf O O Hf O O Lu Mg O O O Lu Lu Lu O O Mg O Mg Mg O O", "tags": "111000111110010001101110010110011100010110000011001010110000011100100001212122111212211222111112212121112212111121222211221111222212112222221121111111111111111111", "positions_angstrom": [[2.614, 2.005, 11.756], [3.816, 3.204, 11.65], [6.36, 7.434, 9.365], [1.159, 3.825, 6.16], [6.919, 7.622, 6.175], [6.469, 1.469, 6.397], [10.042, 4.309, 10.102], [8.608, 8.485, 13.474], [9.653, 1.46, 12.953], [7.527, 0.97, 11.449], [1.43, 6.754, 15.34], [8.874, 3.632, 6.485], [10.361, 4.846, 8.66], [7.692, 9.494, 17.656], [3.841, 4.795, 5.963], [1.033, 4.197, 7.746], [7.846, 0.888, 7.074], [7.026, 1.412, 9.919], [4.694, 9.966, 10.071], [4.77, 3.497, 5.564], [6.808, 6.119, 12.205], [9.856, 0.713, 10.404], [2.9, 7.06, 12.861], [8.081, 8.376, 7.059], [1.217, 0.791, 8.396], [10.062, 7.834, 13.728], [1.856, 8.238, 7.577], [9.72, 3.479, 15.541], [0.52, 10.455, 9.589], [8.982, 2.022, 6.778], [10.392, 9.069, 9.029], [5.13, 2.727, 12.374], [5.531, 0.817, 9.828], [5.492, 8.554, 10.134], [2.26, 1.358, 7.294], [3.602, 4.779, 7.563], [3.718, 9.927, 8.787], [9.069, 0.53, 11.818], [2.317, 4.683, 5.371], [6.908, 6.388, 10.511], [2.571, 0.347, 11.831], [7.567, 8.204, 8.618], [1.594, 2.268, 6.145], [10.159, 4.002, 5.533], [4.715, 6.122, 5.642], [6.066, 3.047, 6.448], [8.021, 9.135, 14.86], [4.006, 10.165, 11.529], [0.318, 7.854, 8.053], [0.245, 6.421, 8.826], [1.635, 10.153, 10.712], [8.157, 9.908, 6.518], [4.392, 1.849, 19.279], [4.162, 3.597, 8.505], [7.174, 2.975, 10.147], [3.737, 5.761, 13.208], [7.372, 3.883, 5.923], [3.384, 2.216, 8.106], [7.768, 0.681, 8.66], [3.17, 9.232, 7.41], [5.41, 7.195, 6.652], [4.009, 3.752, 10.101], [3.12, 4.423, 12.481], [8.515, 9.912, 16.247], [5.585, 6.609, 8.167], [2.811, 0.039, 6.517], [7.627, 4.741, 12.243], [9.612, 7.793, 6.932], [8.996, 4.578, 7.808], [4.389, 8.449, 6.72], [5.712, 3.369, 8.019], [8.121, 3.451, 15.172], [4.309, 10.484, 23.2], [4.404, 8.686, 19.731], [5.781, 10.485, 21.815], [3.357, 0.074, 19.392], [3.016, 8.742, 23.572], [8.301, 6.984, 21.621], [9.937, 4.74, 16.585], [4.778, 10.174, 17.701], [8.623, 3.536, 19.574], [8.305, 3.484, 21.622], [7.06, 8.727, 19.967], [4.309, 3.485, 23.203], [6.893, 5.238, 22.107], [10.372, 3.273, 18.673], [0.554, 5.301, 18.293], [5.776, 6.986, 21.813], [0.21, 1.734, 23.623], [0.21, 8.736, 23.626], [3.692, 3.594, 15.878], [1.879, 5.232, 19.93], [6.838, 2.559, 16.387], [7.39, 3.628, 18.004], [4.408, 5.107, 19.504], [3.056, 10.486, 21.614], [5.457, 8.734, 23.628], [1.97, 6.995, 17.954], [9.561, 3.484, 23.203], [7.135, 6.894, 17.984], [1.643, 5.239, 22.101], [3.237, 8.823, 15.397], [5.025, 1.944, 15.827], [0.017, 2.134, 15.895], [1.646, 1.737, 22.1], [0.525, 6.988, 21.81], [7.177, 5.215, 19.992], [6.896, 1.735, 22.108], [0.003, 4.096, 14.209], [7.947, 0.934, 16.194], [5.827, 8.596, 18.282], [8.54, 7.018, 19.474], [5.781, 3.486, 21.816], [1.883, 8.802, 19.876], [1.645, 8.737, 22.099], [0.53, 10.487, 21.81], [0.208, 5.236, 23.626], [5.454, 5.236, 23.629], [4.618, 6.984, 17.738], [3.169, 3.349, 19.521], [9.559, 6.986, 23.203], [8.307, 10.479, 21.623], [5.461, 4.284, 16.621], [9.67, 5.37, 19.76], [2.56, 3.797, 17.556], [8.414, 10.371, 19.519], [3.054, 3.487, 21.619], [9.564, 10.483, 23.202], [8.267, 5.238, 23.576], [8.27, 1.737, 23.578], [0.496, 8.912, 18.272], [3.014, 5.241, 23.572], [10.092, 0.325, 18.673], [2.617, 2.111, 15.123], [6.894, 8.736, 22.106], [3.049, 6.995, 21.617], [0.528, 3.488, 21.811], [3.017, 1.738, 23.572], [4.306, 6.987, 23.201], [5.458, 1.735, 23.629], [3.252, 6.964, 19.483], [10.066, 9.49, 16.446], [8.267, 8.735, 23.579], [5.983, 5.276, 18.273], [3.717, 5.36, 14.827], [7.567, 7.308, 13.013], [0.975, 2.141, 13.787], [6.991, 2.89, 12.219], [2.113, 0.085, 17.731], [8.864, 9.487, 12.244], [1.93, 1.736, 19.934], [1.767, 8.373, 13.946], [3.531, 0.255, 16.044], [10.155, 6.112, 14.932], [9.98, 7.071, 17.939], [5.293, 5.984, 12.704], [8.181, 4.566, 10.3], [7.654, 1.707, 19.92], [0.694, 1.682, 17.824], [3.15, 7.035, 16.248], [9.644, 8.689, 19.806], [1.926, 0.04, 13.277]]}, "structure_after_r2SCAN": {"cell_angstrom": [10.5, 10.5, 29.0], "elements": "O Si Si Si O O O Si O O O Si Si O Si O Si Si Si O Si O O Si O O O Si Si O O O O O Si O O Si O O Si O O O O Si O O Si O O O O Si O Si O O O Si Si O O Si O O O O O O O O Hf O O Hf O O O O Hf O O Hf Hf O Hf O O O Hf O Hf O O O O O Hf O Hf O O O Hf O O Hf O O Hf Hf O O Hf O O O O Hf Hf O O O O Hf O Hf O O Hf O O O Hf O O O Hf O Hf O O Hf O O Lu Mg O O O Lu Lu Lu O O Mg O Mg Mg O O", "tags": "111000111110010001101110010110011100010110000011001010110000011100100001212122111212211222111112212121112212111121222211221111222212112222221121111111111111111111", "positions_angstrom": [[2.656, 1.925, 11.646], [3.834, 3.129, 11.603], [6.374, 7.408, 9.342], [1.159, 3.825, 6.16], [6.919, 7.622, 6.175], [6.469, 1.469, 6.397], [10.067, 4.28, 10.094], [8.668, 8.35, 13.275], [9.82, 1.512, 12.858], [7.591, 0.944, 11.484], [1.546, 6.778, 15.258], [8.874, 3.632, 6.485], [10.361, 4.846, 8.66], [8.039, 9.374, 17.404], [3.841, 4.795, 5.963], [1.033, 4.197, 7.746], [7.846, 0.888, 7.074], [7.057, 1.377, 9.951], [4.714, 9.919, 10.057], [4.77, 3.497, 5.564], [6.78, 6.081, 12.088], [9.866, 0.75, 10.341], [2.842, 6.935, 12.658], [8.081, 8.376, 7.059], [1.217, 0.791, 8.396], [10.046, 7.574, 13.532], [1.856, 8.238, 7.577], [9.807, 3.502, 15.322], [0.524, 10.449, 9.577], [8.982, 2.022, 6.778], [10.392, 9.069, 9.029], [5.133, 2.694, 12.378], [5.567, 0.767, 9.877], [5.503, 8.507, 10.128], [2.26, 1.358, 7.294], [3.602, 4.779, 7.563], [3.718, 9.927, 8.787], [9.163, 0.553, 11.793], [2.317, 4.683, 5.371], [6.922, 6.302, 10.411], [2.588, 0.274, 11.808], [7.567, 8.204, 8.618], [1.594, 2.268, 6.145], [10.159, 4.002, 5.533], [4.715, 6.122, 5.642], [6.066, 3.047, 6.448], [8.115, 8.924, 14.717], [4.008, 10.078, 11.505], [0.318, 7.854, 8.053], [0.245, 6.421, 8.826], [1.605, 10.099, 10.722], [8.157, 9.908, 6.518], [4.798, 1.706, 18.786], [4.162, 3.597, 8.505], [7.175, 2.942, 10.17], [3.71, 5.682, 13.055], [7.372, 3.883, 5.923], [3.384, 2.216, 8.106], [7.768, 0.681, 8.66], [3.17, 9.232, 7.41], [5.41, 7.195, 6.652], [4.033, 3.754, 10.1], [3.046, 4.282, 12.466], [8.79, 9.764, 15.972], [5.585, 6.609, 8.167], [2.811, 0.039, 6.517], [7.616, 4.731, 12.222], [9.612, 7.793, 6.932], [8.996, 4.578, 7.808], [4.389, 8.449, 6.72], [5.712, 3.369, 8.019], [8.211, 3.342, 14.942], [4.803, 10.304, 22.889], [4.844, 8.541, 19.441], [6.275, 10.305, 21.504], [3.742, -0.085, 19.026], [3.51, 8.562, 23.261], [8.795, 6.803, 21.309], [9.99, 4.589, 16.541], [5.077, 9.947, 17.306], [9.015, 3.375, 19.25], [8.798, 3.304, 21.311], [7.508, 8.526, 19.659], [4.803, 3.304, 22.891], [7.387, 5.057, 21.795], [10.8, 3.05, 18.437], [0.987, 5.055, 18.032], [6.27, 6.806, 21.502], [0.704, 1.554, 23.312], [0.703, 8.556, 23.314], [3.951, 3.478, 15.609], [2.316, 5.045, 19.653], [7.041, 2.339, 16.157], [7.662, 3.387, 17.764], [4.834, 4.935, 19.215], [3.55, 10.305, 21.303], [5.951, 8.553, 23.317], [2.342, 6.805, 17.724], [10.055, 3.304, 22.892], [7.539, 6.724, 17.634], [2.136, 5.059, 21.79], [3.426, 8.67, 15.068], [5.25, 1.801, 15.476], [0.153, 2.156, 15.609], [2.14, 1.556, 21.788], [1.019, 6.808, 21.499], [7.624, 5.071, 19.665], [7.39, 1.554, 21.797], [0.081, 4.264, 14.112], [8.254, 0.789, 15.889], [6.191, 8.438, 17.963], [8.948, 6.841, 19.148], [6.275, 3.306, 21.504], [2.325, 8.675, 19.526], [2.139, 8.557, 21.787], [1.024, 10.306, 21.498], [0.702, 5.056, 23.314], [5.948, 5.056, 23.317], [4.99, 6.829, 17.447], [3.589, 3.177, 19.208], [10.053, 6.805, 22.891], [8.801, 10.298, 21.311], [5.728, 4.108, 16.371], [10.108, 5.206, 19.465], [2.84, 3.729, 17.305], [8.84, 10.185, 19.221], [3.548, 3.307, 21.307], [10.058, 10.302, 22.89], [8.761, 5.057, 23.265], [8.764, 1.557, 23.266], [0.915, 8.75, 17.943], [3.508, 5.061, 23.261], [10.46, 0.132, 18.264], [2.757, 2.062, 14.95], [7.388, 8.555, 21.794], [3.543, 6.814, 21.305], [1.022, 3.307, 21.499], [3.511, 1.558, 23.26], [4.8, 6.807, 22.89], [5.952, 1.554, 23.317], [3.687, 6.796, 19.182], [10.328, 9.222, 16.062], [8.761, 8.554, 23.267], [6.377, 5.104, 17.965], [3.834, 5.31, 14.672], [7.469, 7.377, 12.766], [1.126, 2.371, 13.579], [7.011, 2.878, 12.259], [2.426, -0.073, 17.39], [9.039, 9.496, 12.208], [2.422, 1.538, 19.658], [1.763, 8.281, 13.766], [3.76, 0.111, 15.645], [10.136, 6.398, 15.318], [10.354, 6.898, 17.562], [5.241, 5.903, 12.502], [8.207, 4.52, 10.298], [8.105, 1.523, 19.623], [0.968, 1.532, 17.36], [3.397, 6.924, 15.966], [10.092, 8.503, 19.46], [2.02, -0.006, 13.278]]}, "run_times": ["melt and quench of 2 cells with the learned potential PET-MAD, 64 runs (162 atoms): 2,270 to 4,951 s each on 4 vCPUs (AMD EPYC, Intel Xeon).", "r²SCAN relaxation, 128 runs (162 atoms): 87 to 965 s each on 16 vCPUs (AMD EPYC, Intel Xeon).", "HSE06 single point, 4 runs (162 atoms): 624 to 1,263 s each on 16 vCPUs (AMD EPYC, Intel Xeon)."]}